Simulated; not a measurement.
{"formula": "W4Mo5Cr", "space_group": "P4/mmm", "property": "optical response and colour of a metal", "method": {"name": "r²SCAN", "program": "dft", "known_error": "In our tests on 21 metals, its reflectance near 633 nm missed the measured one by 4 percentage points in the median, but by 19 to 28 in copper, TiN and AuAl₂, and in an earlier test by 38 in VN."}, "notes": ["The spectrum is that of independent particles, without local fields or spin–orbit coupling. The free electrons' damping isn't calculated, but taken as 0.1 eV. The transitions between bands are smeared by 0.1 eV, and their lifetimes, which would smooth peaks and dips, are left out.", "A reflectance is a flat surface's at normal incidence, and the colour is that of its mirror reflection in daylight. They and ε are means over polarisations. The film is free-standing and has that mean ε, and the sunlight is AM1.5G. The sphere is far smaller than the wavelength, and a value for a range is a mean over photon energy.", "The lowest plasmon is taken as the first energy at which ε₁ rises through zero with an ε₂ under 2, or under 5 if that zero is sharp. The strongest peak of energy loss can lie far higher. Over 8 eV ε₁ often grazes zero, so the plasmon can be many eV wide, and another zero could have counted. Its energy hasn't been tested against measurement.", "The remaining notes are on the crystal's structure and ground state.", "r²SCAN puts the magnetic metals Cr, Fe and Co too low in energy beside many of their compounds, so one that has been made can seem unstable, most of all where that element is among its competing phases."], "structure": {"cell": {"a": 3.135, "c": 15.633}, "sites": [["W", "2g", 0, 0, 0.1016], ["W", "2g", 0, 0, 0.3047], ["Mo", "1c", 0.5, 0.5, 0], ["Mo", "2h", 0.5, 0.5, 0.2031], ["Mo", "2h", 0.5, 0.5, 0.4058], ["Cr", "1b", 0, 0, 0.5]], "relaxed_in": "r²SCAN", "starting_structure": "a calculated one from the Alexandria database"}, "values": {"unscreened_plasma_energy_of_free_electrons_eV": 6.9, "least_unscreened_plasma_energy_over_polarisations_eV": 6.72, "polarisation_of_plasmon_and_onset": "none, as they are those of the mean ε", "lowest_plasmon_eV": 15.65, "interband_onset_eV": null, "reflectance_percent": {"450 nm": 58, "550 nm": 57, "633 nm": 59, "650 nm": 59}, "permittivity_at_633_nm": {"ε1": 2.1, "ε2": 30}, "interband_ε2": {"0.5 eV": 35, "0.75 eV": 29, "1 eV": 23, "1.25 eV": 21, "1.5 eV": 26, "2 eV": 29, "3 eV": 23, "5 eV": 22}, "colour_CIELAB": {"L*": 81, "a*": 1, "b*": 0, "C*": 1}, "sunlight_absorbed_by_an_opaque_piece_percent": 36, "daylight_through_a_10_nm_film_percent": 15, "width_of_hyperbolic_range_eV": 0.0, "absorption_of_a_small_sphere_in_water_um2_per_um3": {"400 to 700 nm": 9.6, "700 to 1350 nm": 4.6}, "mean_interband_ε2_from_800_to_2500_nm": 25}, "ground_state": {"method": "r²SCAN", "program": "dft", "energy_above_hull_meV_per_atom": 61, "magnetic_order": "none"}, "notes_on_the_results": {"notes": ["The free electrons' plasma energy is 6.90 eV (7.0 across c and 6.7 along c). The mean ε₁ first rises through zero at 1.41 eV, but with an ε₂ of 25 that is too damped to count as a plasmon. The lowest zero that is sharp, or has little loss, is the plasmon at 15.65 eV.", "Up to 8 eV, the mean ε₂ of the transitions between bands has local peaks of 31 at 1.8 eV and 25 at 4.8 eV. It is already over 1 at 0.3 eV, the lowest energy that is looked at, so no onset is given. A clear window, in which it stays under 1 just above the plasmon, is looked for only where the plasmon lies under 5 eV.", "The absorption of a small sphere of it in water has no strong, clear peak between 0.5 and 5 eV, but rises to 23 μm² per μm³ by 5 eV. The sphere's plasmon needs ε₁ near −3.5 and a small ε₂.", "From 2.69 eV to 3.05 eV, ε₁ is negative for one polarisation and positive for another, and that is the widest of several such stretches. But to count as hyperbolic it has to be larger in size than ε₂ in both, and no such range is 0.05 eV wide. Within that stretch it comes nearest at 2.84 eV, where ε is −1.5 + 24i across c and 2.1 + 24i along c."]}, "run_times": {"this_property": ["r²SCAN single point with independent-particle optics (10 atoms, 392 k-points, 171 bands, k·p interpolation between the k-points): 3.0 min on 4 vCPUs (AMD EPYC)."]}}